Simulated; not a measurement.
{"formula": "URuSb", "space_group": "P-62m", "property": "Mössbauer parameters", "of": {"nucleus": "121Sb"}, "method": {"name": "r²SCAN", "program": "dft", "known_error": "In our tests its isomer shifts missed 16 measured ones by 0.5 mm/s on average, and its quadrupole couplings missed 83 measured ones of various elements, three of them Sb's, by 10% in the median."}, "notes": ["The parameters are for atoms at rest. Velocities are for the γ ray of 37.13 keV. The coupling is eQVzz, for the ground level's tabulated quadrupole moment Q of −543 mb (Stone, IAEA, INDC(NDS)-0833, 2021).", "The hyperfine field rests on the calculated magnetic order, leaves out its orbital and dipolar parts, and isn't given as a value. At Sb in Pd₂MnSb it was 15% too large (Phys. Rev. C 13, OSTI 7362589).", "The isomer shift is against InSb, from the density at the nucleus by a straight line that is fitted to the measured shifts of 16 sites. In our tests that line put InSb itself at +0.47 mm/s, and not at zero. How well it ranks similar crystals hasn't been tested.", "Spin–orbit coupling is left out, which can move the gradients at and beside U and Sb. In our tests it moved some heavy elements' by next to nothing, and Bi's in Bi₂Se₃ by over half.", "The gradients are those of the magnetic state, whose order, uneven filling of the orbitals or slight distortion can give a site a gradient or an asymmetry that the structure's symmetry forbids.", "The remaining notes are on the crystal's structure and ground state.", "A partly filled 5f shell has several states in r²SCAN, and a calculation can end in one that is up to 0.1 eV per atom above the lowest, with another gap and another ranking of the magnetic orders. In our tests, r²SCAN's volumes for metals with moments on uranium ran from 4% too small to 7% too large.", "DFT can miss strong correlation in the 5f bands of uranium, so the real states at the Fermi level may be quite different.", "r²SCAN can give a metal moments that are too large, or that the real one lacks, and can choose the wrong order."], "caution": "The crystal's structure or ground state is in some doubt; see the notes after the results.", "structure": {"cell": {"a": 7.413, "c": 3.994}, "sites": [["U", "3f", 0.409, 0, 0], ["Ru", "1a", 0, 0, 0], ["Ru", "2d", "1/3", "2/3", 0.5], ["Sb", "3g", 0.7419, 0, 0.5]], "relaxed_in": "r²SCAN", "starting_structure": "a calculated one from the Materials Project"}, "values": {"sites": {"Sb": {"isomer_shift_mm_per_s": 1.67, "quadrupole_coupling_mm_per_s": -3.59, "Vzz_1e21_V_per_m2": 8.19, "asymmetry": 0.57, "Vzz_axis": "at right angles to c", "contact_hyperfine_field_T": null}}}, "ground_state": {"method": "r²SCAN", "program": "dft", "energy_above_hull_meV_per_atom": 30, "magnetic_order": "ferromagnetic", "kind_of_order_is_decided_in_this_method": false}, "notes_on_the_results": {"notes": ["At Sb the calculation gives a contact hyperfine field of −11.5 T, counted as positive along the crystal's net spin moment.", "By Löwdin's projections, Sb's valence shell holds 1.41 s and 3.29 p electrons, of which the p orbital along the axis of Vzz holds 1.04 electrons, and the two across it 1.12 each on average. These counts move charge from anions to cations, so they compare only between sites with like neighbours, and to about 0.03 electron. In our tests an imbalance of under 0.2 electron followed the gradient poorly. In a few test crystals an s electron was worth about −19 mm/s of shift, and a p electron +1.", "The remaining notes are on the crystal's structure and ground state.", "The ground state's moments on uranium are the spins alone, without the orbital moments that spin–orbit coupling brings. The real moments on uranium, and their order, may be quite different, and in many such metals they vanish.", "The magnetic order is undecided, since the lowest states are too close to rank with confidence."]}, "run_times": {"this_property": ["r²SCAN single point with electric field gradients, 2 runs (9 atoms, spin-polarised): 3.2 min (2,541 k-points) and 5.7 min (1,296 k-points) on 16 vCPUs.", "r²SCAN single point (9 atoms, 624 k-points, spin-polarised): 4.8 min on 4 vCPUs (AMD EPYC).", "Together these used 2.7 vCPU-hours."]}}